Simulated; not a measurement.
{"formula": "LuAu2In", "space_group": "Fm-3m", "property": "optical response and colour of a metal", "method": {"name": "r²SCAN", "program": "dft", "known_error": "In our tests on 21 metals, its reflectance near 633 nm missed the measured one by 4 percentage points in the median, but by 19 to 28 in copper, TiN and AuAl₂, and in an earlier test by 38 in VN."}, "notes": ["The spectrum is that of independent particles, without local fields or spin–orbit coupling. The free electrons' damping isn't calculated, but taken as 0.1 eV. The transitions between bands are smeared by 0.1 eV, and their lifetimes, which would smooth peaks and dips, are left out.", "A reflectance is a flat surface's at normal incidence, and the colour is that of its mirror reflection in daylight. They and ε are means over polarisations. The film is free-standing and has that mean ε, and the sunlight is AM1.5G. The sphere is far smaller than the wavelength, and a value for a range is a mean over photon energy.", "r²SCAN puts the filled d bands of Au too high, so any transitions from them begin too low, in a true metal by some tenths of an eV.", "The lowest plasmon is taken as the first energy at which ε₁ rises through zero with an ε₂ under 2, or under 5 if that zero is sharp. The strongest peak of energy loss can lie far higher. Over 8 eV ε₁ often grazes zero, so the plasmon can be many eV wide, and another zero could have counted. Its energy hasn't been tested against measurement."], "values": {"unscreened_plasma_energy_of_free_electrons_eV": 6.81, "lowest_plasmon_eV": 12.21, "interband_onset_eV": null, "reflectance_percent": {"450 nm": 59, "550 nm": 79, "633 nm": 83, "650 nm": 83}, "permittivity_at_633_nm": {"ε1": -21, "ε2": 11}, "interband_ε2": {"0.5 eV": 15, "0.75 eV": 43, "1 eV": 47, "1.25 eV": 39, "1.5 eV": 34, "2 eV": 9.5, "3 eV": 5.1, "5 eV": 7.0}, "plasmonic_quality_−ε1/ε2_at_633_nm": 1.9, "colour_CIELAB": {"L*": 91, "a*": -3, "b*": 15, "C*": 15}, "sunlight_absorbed_by_an_opaque_piece_percent": 25, "daylight_through_a_10_nm_film_percent": 36, "absorption_of_a_small_sphere_in_water_um2_per_um3": {"400 to 700 nm": 29, "700 to 1350 nm": 2.6}, "mean_interband_ε2_from_800_to_2500_nm": 38}, "structure": {"cell": {"a": 6.863}, "sites": [["Lu", "4a", 0, 0, 0], ["Au", "8c", 0.25, 0.25, 0.25], ["In", "4b", 0.5, 0.5, 0.5]], "relaxed_in": "r²SCAN", "starting_structure": "a measured one from the Crystallography Open Database"}, "ground_state": {"method": "r²SCAN", "program": "dft", "energy_above_hull_meV_per_atom": 10, "magnetic_order": "none"}, "notes_on_the_results": {"notes": ["The mean ε₁ first rises through zero at 3.42 eV, but with an ε₂ of 5.9 that is too damped to count as a plasmon. The lowest zero that is sharp, or has little loss, is the plasmon at 12.21 eV.", "Up to 8 eV, the mean ε₂ of the transitions between bands has local peaks of 48 at 0.9 eV and 9.9 at 4.3 eV. It is already over 1 at 0.3 eV, the lowest energy that is looked at, so no onset is given. A clear window, in which it stays under 1 just above the plasmon, is looked for only where the plasmon lies under 5 eV.", "Between 0.5 and 5 eV, a small sphere of it in water absorbs with its most prominent peak at 2.90 eV, where its cross-section for each volume is 61 μm² per μm³ and ε is −3.4 + 5.1i. The sphere's plasmon needs ε₁ near −3.5 and a small ε₂."]}, "run_times": {"this_property": ["r²SCAN single point with independent-particle optics (4 atoms, 9×9×9 k-mesh, 29 empty bands): 1.8 min on 4 vCPUs (AMD EPYC)."]}}